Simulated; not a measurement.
{"formula": "ReB2", "space_group": "P6_3/mmc", "property": "relaxed structure and ground state", "method": {"name": "BEEF-vdW", "program": "VASP 6.6.1", "in_general": "The crystal is relaxed with density functional theory in VASP, a plane-wave PAW code, using BEEF-vdW, a nonlocal van der Waals functional that was trained on molecules, solids and surfaces, with spin. DFT starts from a learned potential's guess (PET-MAD or PET-OMat) where that lies near the starting structure, and from the starting structure too where the guess goes far. A few collinear magnetic orders are tried wherever a moment survives, and the relaxation keeps the starting symmetry unless such an order lowers it. All this is at 0 K, for perfectly ordered crystals, without zero-point energy, spin–orbit coupling or a Hubbard U. VASP gives the energies, forces and stresses, and our own optimiser moves the atoms and the cell, with the stress corrected for the finite cutoff."}, "values": {"volume_Å3_per_atom": 9.17, "density_g_per_cm3": 12.54, "formation_energy_eV_per_atom": -0.421, "band_gap_eV": 0.0, "magnetic_order": "none"}, "structure": {"cell": {"a": 2.91, "c": 7.505}, "sites": [["Re", "2c", "1/3", "2/3", 0.25], ["B", "4f", "1/3", "2/3", 0.5476]], "relaxed_in": "BEEF-vdW", "starting_structure": "a measured one from the Crystallography Open Database", "before_relaxation": {"space_group": "P6_3/mmc", "cell": {"a": 2.9, "c": 7.478}, "sites": [["Re", "2c", "1/3", "2/3", 0.25], ["B", "4f", "1/3", "2/3", 0.548]]}}, "measured": ["Measured at an unlisted temperature: a = 2.900 Å and c = 7.478 Å (Acta Crystallographica, 1962; COD 2310090). The relaxed volume is 1.1% larger. In the measured cell, the relaxed fractional coordinates put every atom within 0.01 Å of its measured place."], "notes_on_the_results": {"notes": ["Relaxed ReB₂: space group P6_3/mmc, 6 atoms in the primitive cell, 9.17 Å³ per atom, 12.54 g/cm³", "Neighbours: Re has 8 B (2 at 2.23 and 6 at 2.26 Å) and 6 Re at 2.91 Å. B has 3 B at 1.83 Å and 4 Re (1 at 2.23 and 3 at 2.26 Å).", "Formation energy: −0.421 eV per atom, from hcp Re (space group P6_3/mmc) and α-rhombohedral B (space group R-3m).", "Magnetism: no moments. No lower state came from starting with parallel spins.", "Band gap (BEEF-vdW): none, so it is a metal. The density of states at the Fermi level, averaged over about 0.1 eV, is 0.21 per eV per atom."]}, "run_times": {"this_calculation": ["VASP, BEEF-vdW single point, 4 runs (6 atoms): from 22 s (605 k-points, light settings) to 50 s (1,176 k-points) on 16 vCPUs (AMD EPYC), summing to 2.5 min.", "The learned potential PET-OMat, finite-difference Hessian to precondition DFT's relaxation (6 atoms): 9 s on 4 vCPUs (AMD EPYC).", "VASP, BEEF-vdW relaxation (6 atoms, 400 k-points, 4 steps): 80 s on 16 vCPUs (AMD EPYC).", "VASP, BEEF-vdW single point with band energies (6 atoms, 1,176 k-points, bands at 162 k-points): 48 s on 16 vCPUs (AMD EPYC).", "Together these used 74 vCPU-minutes."]}}